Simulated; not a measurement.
{"formula": "SrTeO3·H2O", "space_group": "P2_1/c", "property": "refractive index and optical absorption", "method": {"name": "r²SCAN+rVV10 by independent particles, moved to HSE06's gap, without excitons, local fields, phonons or spin–orbit coupling", "program": "dft", "known_error": "In our tests on 54 crystals with direct gaps over 1.2 eV, it missed the refractive index measured below the gap by 3% on average, while Abbe numbers were about a quarter too high, and absorption near the edge was often only half the measured."}, "notes": ["Local fields would lower the index and the absorption most for light polarised perpendicular to its layers. In our tests on four layered semiconductors, that index less the one within the layers was 0.2 to 0.6 too high, so a large birefringence may be half the real one, and a small one many times too small or of the wrong sign. If p, d or f levels of Te form a band edge, spin–orbit coupling mixes them, which can brighten a weak or forbidden transition, though not one that parity forbids, and can shrink the spread between polarisations.", "The remaining notes are on the crystal's structure and ground state.", "The gap in r²SCAN+rVV10 is typically 20 to 30% too narrow, by our tests."], "values": {"refractive_index_at_long_wavelengths": 1.79, "electronic_permittivity": 3.21, "refractive_index_at_589_nm": 1.82, "refractive_index_at_589_nm_by_polarisation": {"along a": 1.76, "along b": 1.82, "perpendicular to the ab plane": 1.88}, "birefringence_at_long_wavelengths": 0.106, "birefringence_at_589_nm": 0.118, "abbe_number": 35, "onset_of_direct_absorption_at_1_per_μm_eV": 5.21, "onset_above_band_gap_eV": 0.01, "onset_of_direct_absorption_at_10_per_μm_eV": 5.55, "direct_absorption_at_589_nm_per_μm": 0, "efficiency_of_an_ideal_solar_cell_0.5_μm_thick_by_direct_absorption_percent": 0.0}, "structure": {"cell": {"a": 7.647, "b": 7.13, "c": 8.286, "beta": 107.27}, "sites": [["Sr", "4e", 0.1028, 0.143, 0.3361], ["H", "4e", 0.3039, 0.053, 0.709], ["H", "4e", 0.4913, 0.0817, 0.6688], ["Te", "4e", 0.2909, 0.6801, 0.5076], ["O", "4e", 0.0669, 0.6924, 0.9493], ["O", "4e", 0.2002, 0.0187, 0.8571], ["O", "4e", 0.2801, 0.5806, 0.7135], ["O", "4e", 0.357, 0.0832, 0.616]], "relaxed_in": "r²SCAN+rVV10", "starting_structure": "a calculated one from the Materials Project"}, "ground_state": {"method": "r²SCAN+rVV10", "program": "dft", "energy_above_hull_meV_per_atom": 0, "magnetic_order": "none"}, "notes_on_the_results": {"notes": ["Every transition is moved up by 0.92 eV, which makes the least direct gap 5.21 eV, as in HSE06. That is also its band gap.", "The transition across r²SCAN+rVV10's least direct gap, at Γ, is weak: its Kane energy 2|p|²/m is 0.88 eV, as a mean over polarisations. The first transition at that point whose mean Kane energy is 1 eV or more lies 0.79 eV higher.", "Some polarisation reaches 1 per μm at 5.21 eV, and at 5.37 eV all of them do, a spread of 0.17 eV. The first polarisation lies along b and the last at 10° from a, 90° apart.", "Up to 12 eV, the mean ε₂, smoothed, has peaks of 3.7 at 7.0 eV, 3.4 at 8.8 eV and 2.8 at 10.8 eV.", "The onsets share the error of HSE06's gap. In our tests on crystals other than halides to which it gave 4 to 6 eV, HSE06 missed 14 measured band gaps by 0.4 eV on average, nearly always too narrow, and 28 edges of absorption by as much, either way."]}, "run_times": {"this_property": ["HSE06 single point with band energies (32 atoms, 18 k-points, bands at 6 k-points): 47 s on 16 vCPUs (AMD EPYC).", "r²SCAN+rVV10 single point with independent-particle optics, 2 runs (32 atoms, 36 k-points): 27 s (1 k-point for the optics, 75 empty bands) and 3.5 min (114 empty bands) on 16 vCPUs (AMD EPYC).", "Together these used 76 vCPU-minutes."]}}